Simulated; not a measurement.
{"formula": "ZnGaAsS", "space_group": "R3m", "property": "effective masses", "method": {"name": "r²SCAN without spin–orbit coupling or phonons, as the bare bands' conductivity masses, averaged over each edge's carriers at 300 K", "program": "The DFT code and BoltzTraP2 26.3.1", "known_error": "In our tests against HSE06 with spin–orbit coupling, r²SCAN's mean masses were 8% off for the electrons of 12 semiconductors and 13% off for the holes of nine, which were mostly too light."}, "notes": ["A carrier's mass is the harmonic mean over directions.", "The distance to the next band is the least at one k-point, among the states within 0.1 eV of the edge.", "Spin–orbit coupling splits a degenerate valence top, and can make the holes' density-of-states mass lighter.", "The remaining notes are on the crystal's structure and ground state.", "The gap in r²SCAN is typically 20 to 30% too narrow, by our tests."], "values": {"electron_mass_mₑ": 0.14, "electron_masses_by_direction_mₑ": {"in the ab plane": 0.14, "along c": 0.14}, "electron_density_of_states_mass_mₑ": 0.13, "effective_density_of_conduction_states_at_300_K_per_cm3": 1.2e+18, "conduction_bottom_at": "Γ", "distance_to_the_next_conduction_band_eV": 0.61, "hole_mass_mₑ": 0.4, "hole_masses_by_direction_mₑ": {"in the ab plane": 0.29, "along c": 2.0}, "hole_density_of_states_mass_mₑ": 1.0, "effective_density_of_valence_states_at_300_K_per_cm3": 2.5e+19, "valence_top_at": "Γ", "distance_to_the_next_valence_band_eV": 0.0}, "structure": {"cell": {"a": 3.922, "c": 19.158}, "sites": [["Zn", "3a", 0, 0, 0], ["Ga", "3a", 0, 0, 0.4974], ["As", "3a", 0, 0, 0.8732], ["S", "3a", 0, 0, 0.3748]], "relaxed_in": "r²SCAN", "starting_structure": "a calculated one, made by putting other elements into a structure from the Materials Project or the Crystallography Open Database and relaxing it with the learned potential PET-OMat"}, "ground_state": {"method": "r²SCAN", "program": "dft", "energy_above_hull_meV_per_atom": 40, "magnetic_order": "none"}, "notes_on_the_results": {"notes": ["Two bands meet at the valence top."]}, "run_times": {"this_property": ["r²SCAN single point with band energies, 7 runs (4 atoms, 108 k-points): from 2 s (bands at 1 k-point) to 7 s (bands at 320 k-points) on 4 vCPUs (AMD EPYC), summing to 32 s.", "BoltzTraP2, band interpolation and Boltzmann transport (4 atoms, 3 bands, 430 irreducible k-points): 49 s on 4 vCPUs (AMD EPYC).", "Together these used 5.4 vCPU-minutes."]}}